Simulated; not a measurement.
{"series": "Ions by the loss of F from MMe2F, in the gas", "what_changes": "the central atom, M", "about": "These values are gathered from the members' own records, and the series may have further members that aren't given here. A pair of members is compared in the methods that have both. The methods disagree on it if two put it in opposite orders, each by more than any stated margin, and it's otherwise too close to tell if one is within that margin. Signs are counted likewise. A percentage is null where the mean size is within the margin. Agreement between methods doesn't show that they're right.", "quantities": [{"quantity": "the threshold at 0 K of dissociative attachment, with the electron on what is lost, in eV", "methods_and_checks": ["A threshold is the least energy that an electron has to bring for the parts at rest, with no barrier or resonance calculated, and a negative one means that the step gives out energy. Single points in PySCF, in a triple-zeta basis with diffuse functions (quadruple zeta for CCSD(T)), on ωB97X-D3(BJ) structures, with a shared spin–orbit shift and, unless the value is vertical, zero-point energy. A member may never have been made. Each ion has the lowest form that any start reached. Other isomers weren't searched for, and may lie lower. Thresholds of attachment aren't checked against measurements."], "members": [{"member": "e⁻ + BMe2F → BMe2 + F⁻", "ωB97M-V": 4.02, "PBE0-D3(BJ)": 3.89, "r²SCAN-D4": 3.84, "B2GP-PLYP-D3(BJ)": 3.9, "CCSD(T)": 3.96}, {"member": "e⁻ + AlMe2F → AlMe2 + F⁻", "ωB97M-V": 3.64, "PBE0-D3(BJ)": 3.44, "r²SCAN-D4": 3.5, "B2GP-PLYP-D3(BJ)": 3.53, "CCSD(T)": 3.62}, {"member": "e⁻ + GaMe2F → GaMe2 + F⁻", "ωB97M-V": 2.48, "PBE0-D3(BJ)": 2.44, "r²SCAN-D4": 2.49, "B2GP-PLYP-D3(BJ)": 2.48, "CCSD(T)": 2.56}, {"member": "e⁻ + InMe2F → InMe2 + F⁻", "ωB97M-V": 1.89, "PBE0-D3(BJ)": 1.84, "r²SCAN-D4": 1.88, "B2GP-PLYP-D3(BJ)": 1.83, "CCSD(T)": 1.91}, {"member": "e⁻ + SiMe2F → SiMe2 + F⁻", "ωB97M-V": 2.04, "PBE0-D3(BJ)": 2.32, "r²SCAN-D4": 2.49, "B2GP-PLYP-D3(BJ)": 2.2, "CCSD(T)": 2.14}, {"member": "e⁻ + GeMe2F → GeMe2 + F⁻", "note": "GeMe2 keeps 1 imaginary mode, of up to 65i cm⁻¹, which pushing the atoms that way didn't remove.", "ωB97M-V": 0.97, "PBE0-D3(BJ)": 1.13, "r²SCAN-D4": 1.27, "B2GP-PLYP-D3(BJ)": 1.02, "CCSD(T)": 1.01}, {"member": "e⁻ + SnMe2F → SnMe2 + F⁻", "ωB97M-V": 0.7, "PBE0-D3(BJ)": 0.78, "r²SCAN-D4": 0.93, "B2GP-PLYP-D3(BJ)": 0.62, "CCSD(T)": 0.67}], "agreement": {"margin": 0.05, "all methods": {"on_each_member's_sign": {"agree": 7, "disagree": 0}, "on_each_pair's_order": {"agree": 20, "disagree": 0, "too_close_to_tell": 1}}, "PBE0-D3(BJ) against ωB97M-V": {"on_each_member's_sign": {"agree": 7, "disagree": 0}, "on_each_pair's_order": {"agree": 21, "disagree": 0}, "mean_difference": 0.0143, "mean_absolute_difference_as_percent_of_the_mean_size": 6.0, "mean_absolute_difference_in_changes_between_members_as_percent_of_their_mean_size": 13.5}, "r²SCAN-D4 against ωB97M-V": {"on_each_member's_sign": {"agree": 7, "disagree": 0}, "on_each_pair's_order": {"agree": 20, "disagree": 0, "too_close_to_tell": 1}, "mean_difference": 0.0943, "mean_absolute_difference_as_percent_of_the_mean_size": 8.4, "mean_absolute_difference_in_changes_between_members_as_percent_of_their_mean_size": 18.9}, "B2GP-PLYP-D3(BJ) against ωB97M-V": {"on_each_member's_sign": {"agree": 7, "disagree": 0}, "on_each_pair's_order": {"agree": 21, "disagree": 0}, "mean_difference": -0.0229, "mean_absolute_difference_as_percent_of_the_mean_size": 3.7, "mean_absolute_difference_in_changes_between_members_as_percent_of_their_mean_size": 7.8}, "CCSD(T) against ωB97M-V": {"on_each_member's_sign": {"agree": 7, "disagree": 0}, "on_each_pair's_order": {"agree": 21, "disagree": 0}, "mean_difference": 0.0186, "mean_absolute_difference_as_percent_of_the_mean_size": 2.2, "mean_absolute_difference_in_changes_between_members_as_percent_of_their_mean_size": 4.8}}}, {"quantity": "the threshold at 0 K of dissociative ionisation, in eV", "methods_and_checks": ["A threshold is the least energy that an electron has to bring for the parts at rest, with no barrier or resonance calculated, and a negative one means that the step gives out energy. Single points in PySCF, in a triple-zeta basis with diffuse functions (quadruple zeta for CCSD(T)), on ωB97X-D3(BJ) structures, with a shared spin–orbit shift and, unless the value is vertical, zero-point energy. A member may never have been made. Each ion has the lowest form that any start reached. Other isomers weren't searched for, and may lie lower. The check that follows covers only the members that are marked as within it. On 16 measured thresholds of dissociative ionisation (of halomethanes, three hydrides and three carbonyls), ωB97M-V is off by a mean of 0.25 eV (2.1%), which passes the limit of 3% that was set beforehand, as do its trends."], "members": [{"member": "e⁻ + BMe2F → BMe2⁺ + F + 2 e⁻", "ωB97M-V": 13.22, "PBE0-D3(BJ)": 13.18, "r²SCAN-D4": 13.23, "B2GP-PLYP-D3(BJ)": 13.24, "CCSD(T)": 13.38}, {"member": "e⁻ + AlMe2F → AlMe2⁺ + F + 2 e⁻", "ωB97M-V": 12.97, "PBE0-D3(BJ)": 12.85, "r²SCAN-D4": 13.05, "B2GP-PLYP-D3(BJ)": 12.99, "CCSD(T)": 13.13}, {"member": "e⁻ + GaMe2F → GaMe2⁺ + F + 2 e⁻", "ωB97M-V": 11.7, "PBE0-D3(BJ)": 11.57, "r²SCAN-D4": 11.78, "B2GP-PLYP-D3(BJ)": 11.71, "CCSD(T)": 11.85}, {"member": "e⁻ + InMe2F → InMe2⁺ + F + 2 e⁻", "ωB97M-V": 11.04, "PBE0-D3(BJ)": 10.87, "r²SCAN-D4": 11.07, "B2GP-PLYP-D3(BJ)": 10.97, "CCSD(T)": 11.11}, {"member": "e⁻ + SiMe2F → SiMe2⁺ + F + 2 e⁻", "ωB97M-V": 13.12, "PBE0-D3(BJ)": 13.11, "r²SCAN-D4": 13.26, "B2GP-PLYP-D3(BJ)": 13.19, "CCSD(T)": 13.33}, {"member": "e⁻ + GeMe2F → GeMe2⁺ + F + 2 e⁻", "ωB97M-V": 12.14, "PBE0-D3(BJ)": 12.08, "r²SCAN-D4": 12.28, "B2GP-PLYP-D3(BJ)": 12.18, "CCSD(T)": 12.31}, {"member": "e⁻ + SnMe2F → SnMe2⁺ + F + 2 e⁻", "ωB97M-V": 11.69, "PBE0-D3(BJ)": 11.57, "r²SCAN-D4": 11.77, "B2GP-PLYP-D3(BJ)": 11.64, "CCSD(T)": 11.78}], "agreement": {"margin": 0.05, "all methods": {"on_each_member's_sign": {"agree": 7, "disagree": 0}, "on_each_pair's_order": {"agree": 19, "disagree": 0, "too_close_to_tell": 2}}, "PBE0-D3(BJ) against ωB97M-V": {"on_each_member's_sign": {"agree": 7, "disagree": 0}, "on_each_pair's_order": {"agree": 20, "disagree": 0, "too_close_to_tell": 1}, "mean_difference": -0.0929, "mean_absolute_difference_as_percent_of_the_mean_size": 0.8, "mean_absolute_difference_in_changes_between_members_as_percent_of_their_mean_size": 6.7}, "r²SCAN-D4 against ωB97M-V": {"on_each_member's_sign": {"agree": 7, "disagree": 0}, "on_each_pair's_order": {"agree": 19, "disagree": 0, "too_close_to_tell": 2}, "mean_difference": 0.08, "mean_absolute_difference_as_percent_of_the_mean_size": 0.7, "mean_absolute_difference_in_changes_between_members_as_percent_of_their_mean_size": 5.7}, "B2GP-PLYP-D3(BJ) against ωB97M-V": {"on_each_member's_sign": {"agree": 7, "disagree": 0}, "on_each_pair's_order": {"agree": 19, "disagree": 0, "too_close_to_tell": 2}, "mean_difference": 0.00571, "mean_absolute_difference_as_percent_of_the_mean_size": 0.3, "mean_absolute_difference_in_changes_between_members_as_percent_of_their_mean_size": 5.7}, "CCSD(T) against ωB97M-V": {"on_each_member's_sign": {"agree": 7, "disagree": 0}, "on_each_pair's_order": {"agree": 19, "disagree": 0, "too_close_to_tell": 2}, "mean_difference": 0.144, "mean_absolute_difference_as_percent_of_the_mean_size": 1.2, "mean_absolute_difference_in_changes_between_members_as_percent_of_their_mean_size": 5.5}}}, {"quantity": "the threshold at 0 K of dissociative attachment, with the electron on what remains, in eV", "methods_and_checks": ["A threshold is the least energy that an electron has to bring for the parts at rest, with no barrier or resonance calculated, and a negative one means that the step gives out energy. Single points in PySCF, in a triple-zeta basis with diffuse functions (quadruple zeta for CCSD(T)), on ωB97X-D3(BJ) structures, with a shared spin–orbit shift and, unless the value is vertical, zero-point energy. A member may never have been made. Each ion has the lowest form that any start reached. Other isomers weren't searched for, and may lie lower. Thresholds of attachment aren't checked against measurements."], "members": [{"member": "e⁻ + BMe2F → BMe2⁻ + F", "ωB97M-V": 7.3, "PBE0-D3(BJ)": 7.22, "r²SCAN-D4": 7.28, "B2GP-PLYP-D3(BJ)": 7.29, "CCSD(T)": 7.14}, {"member": "e⁻ + AlMe2F → AlMe2⁻ + F", "ωB97M-V": 6.05, "PBE0-D3(BJ)": 5.88, "r²SCAN-D4": 6.07, "B2GP-PLYP-D3(BJ)": 6.08, "CCSD(T)": 5.98}, {"member": "e⁻ + GaMe2F → GaMe2⁻ + F", "ωB97M-V": 4.83, "PBE0-D3(BJ)": 4.78, "r²SCAN-D4": 4.89, "B2GP-PLYP-D3(BJ)": 4.9, "CCSD(T)": 4.85}, {"member": "e⁻ + InMe2F → InMe2⁻ + F", "ωB97M-V": 4.0, "PBE0-D3(BJ)": 3.9, "r²SCAN-D4": 4.0, "B2GP-PLYP-D3(BJ)": 3.95, "CCSD(T)": 3.94}, {"member": "e⁻ + SiMe2F → SiMe2⁻ + F", "ωB97M-V": 5.06, "PBE0-D3(BJ)": 4.99, "r²SCAN-D4": 5.12, "B2GP-PLYP-D3(BJ)": 5.14, "CCSD(T)": 5.04}, {"member": "e⁻ + GeMe2F → GeMe2⁻ + F", "ωB97M-V": 3.84, "PBE0-D3(BJ)": 3.77, "r²SCAN-D4": 3.86, "B2GP-PLYP-D3(BJ)": 3.88, "CCSD(T)": 3.81}, {"member": "e⁻ + SnMe2F → SnMe2⁻ + F", "ωB97M-V": 3.32, "PBE0-D3(BJ)": 3.22, "r²SCAN-D4": 3.34, "B2GP-PLYP-D3(BJ)": 3.27, "CCSD(T)": 3.25}], "agreement": {"margin": 0.05, "all methods": {"on_each_member's_sign": {"agree": 7, "disagree": 0}, "on_each_pair's_order": {"agree": 21, "disagree": 0}}, "PBE0-D3(BJ) against ωB97M-V": {"on_each_member's_sign": {"agree": 7, "disagree": 0}, "on_each_pair's_order": {"agree": 21, "disagree": 0}, "mean_difference": -0.0914, "mean_absolute_difference_as_percent_of_the_mean_size": 1.9, "mean_absolute_difference_in_changes_between_members_as_percent_of_their_mean_size": 2.6}, "r²SCAN-D4 against ωB97M-V": {"on_each_member's_sign": {"agree": 7, "disagree": 0}, "on_each_pair's_order": {"agree": 21, "disagree": 0}, "mean_difference": 0.0229, "mean_absolute_difference_as_percent_of_the_mean_size": 0.6, "mean_absolute_difference_in_changes_between_members_as_percent_of_their_mean_size": 2.1}, "B2GP-PLYP-D3(BJ) against ωB97M-V": {"on_each_member's_sign": {"agree": 7, "disagree": 0}, "on_each_pair's_order": {"agree": 21, "disagree": 0}, "mean_difference": 0.0157, "mean_absolute_difference_as_percent_of_the_mean_size": 1.0, "mean_absolute_difference_in_changes_between_members_as_percent_of_their_mean_size": 3.9}, "CCSD(T) against ωB97M-V": {"on_each_member's_sign": {"agree": 7, "disagree": 0}, "on_each_pair's_order": {"agree": 21, "disagree": 0}, "mean_difference": -0.0557, "mean_absolute_difference_as_percent_of_the_mean_size": 1.2, "mean_absolute_difference_in_changes_between_members_as_percent_of_their_mean_size": 3.9}}}]}